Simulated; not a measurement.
{"formula": "Sr2ZnP2", "space_group": "Cmc2_1", "property": "point defect", "of": {"defect": "Sr on Zn's site"}, "method": {"name": "r²SCAN+rVV10 supercell at one k-point, searched from several starting structures in PBEsol, corrected for its size, and set against HSE06's band edges", "program": "VASP 6.6.1, with our DFT code for the band edges and the permittivity, and pydefect 0.10.1 for the correction"}, "notes": ["Charges from +2 to −2 were calculated, in a supercell of 50 atoms whose images lie 11.1 Å apart. There, at one mean-value k-point, away from Γ, VASP relaxed 17 defect structures with PBEsol, and then, with r²SCAN+rVV10, the best at each charge that the defect held. A relaxation stops, often at its first step in the second functional, once it is predicted to gain under 4 meV more in the first or 8 meV in the second, and that gain is counted. One that runs out of steps may have up to 50 meV left. The size correction (after Kumagai and Oba) uses a static permittivity of 14.3 to 18.2 by axis.", "An electron that might trap itself beside it wasn't sought. Only the nearest neighbours are listed, so longer bonds may be left out.", "The remaining notes are on the crystal's structure and ground state.", "The gap in r²SCAN+rVV10 is typically 20 to 30% too narrow, by our tests."], "caution": "Some of these results are doubtful; see the notes after them.", "structure": {"cell": {"a": 4.197, "b": 16.093, "c": 7.395}, "sites": [["Sr", "4a", 0, 0.0348, 0], ["Sr", "4a", 0, 0.2064, 0.3281], ["Zn", "4a", 0, 0.4054, 0.1412], ["P", "4a", 0, 0.165, 0.7215], ["P", "4a", 0, 0.4385, 0.7982]], "relaxed_in": "r²SCAN+rVV10", "starting_structure": "a calculated one from the Alexandria database"}, "values": {"host_band_gap_eV": 1.54, "stable_charges": [0], "transition_levels": [], "formation_energy_with_fermi_level_at_valence_band_top_eV": {"0": 1.31}, "formation_energy_with_fermi_level_in_mid_gap_eV": 1.31, "growth_for_these_energies": {"favours_the_defect": "most", "chemical_potentials_from_elements_at_0_K_eV": {"Sr": -0.92, "Zn": -0.16}, "in_equilibrium_with": ["solid Sr₃P₂ from the Materials Project"]}, "opposite_growth": {"chemical_potentials_from_elements_at_0_K_eV": {"Sr": -1.53, "Zn": -0.12}, "in_equilibrium_with": ["solid SrZn₂P₂ from the Materials Project"], "adds_to_formation_energy_eV": 0.66}}, "ground_state": {"method": "r²SCAN+rVV10", "program": "our DFT code", "energy_above_hull_meV_per_atom": 0, "magnetic_order": "none"}, "notes_on_the_results": {"notes": ["Aligned by the mean electrostatic potential, HSE06's valence-band top lies 0.28 eV below r²SCAN+rVV10's, and its conduction-band bottom 0.13 eV above r²SCAN+rVV10's, whose gap is 1.13 eV with the supercell's settings. Unless it is said below, a deep level stays put while those edges move, so its depth changes by that edge's shift.", "The defect is neutral at every Fermi level, with no level in the gap.", "At a charge of 0, it has 4 P at 2.78 to 2.90 Å and 2 Sr at 3.30 Å, where Zn had 4 P at 2.46 to 2.77 Å and 2 Sr at 3.14 Å.", "With the Fermi level at the valence-band top, the formation energy is 4.70 eV at a charge of +2. By these runs that charge is never stable, and in a larger cell the defect may not keep it."], "on_the_method": {"known_error": "This sort of defect wasn't checked systematically, but donors' levels deeper than 0.1 eV were 0.4 eV from measured ones on average, and anion vacancies' 0.6 eV; formation energies were 0.5 eV off for Schottky and Frenkel pairs, nearly all in halides, and a like calculation of neutral oxygen vacancies was 0.8 eV off."}}, "run_times": {"this_property": ["Our DFT code, r²SCAN single point, 2 runs (10 atoms): 15 s (160 k-points) and 18 s (48 k-points) on 4 vCPUs (AMD EPYC).", "Our DFT code, r²SCAN single point with band energies, 2 runs (10 atoms, 48 k-points): 11 s (bands at 8 k-points) and 24 s (bands at 66 k-points) on 4 vCPUs (AMD EPYC).", "Our DFT code, HSE06 single point (10 atoms, 80 k-points): 48 s on 16 vCPUs (AMD EPYC).", "Our DFT code, r²SCAN single point with band energies (10 atoms, 80 k-points, bands at 4 k-points): 19 s on 4 vCPUs (Intel Xeon).", "Our DFT code, r²SCAN DFPT Γ-point phonons, permittivity and Born charges with their ground state (10 atoms, 120 k-points, 540-point k-mesh for the density and further k-points of its own for the field's response): 68 s on 16 vCPUs (AMD EPYC).", "pydefect, finite-size charge corrections, 16 runs: 1 to 3 s each on 4 vCPUs, summing to 32 s.", "Its runs, timed or not, include those on the perfect crystal, and any on an element, but not those behind its hull of competing phases."]}}